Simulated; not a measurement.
{"formula": "Sr4MgV3O12", "space_group": "I4/mmm", "property": "effective masses", "method": {"name": "r²SCAN+U without spin–orbit coupling or phonons, as the bare bands' conductivity masses, averaged over each edge's carriers at 300 K", "program": "The DFT code and BoltzTraP2 26.3.1"}, "notes": ["A carrier's mass is the harmonic mean over directions.", "The distance to the next band is the least at one k-point, among the states within 0.1 eV of the edge.", "The masses are averaged over magnetic domains.", "The moments are held in their order, which a real crystal may have lost at 300 K. Another order, even of nearly the same energy, can halve or double a heavy mass.", "Values are capped at 50 mₑ. A heavier mass is only rough, and the interpolation's noise can make it far too light.", "The calculated cell is nearly 8 copies of a smaller one. That folds the bands, so the next band can be the same one, brought from another wavevector.", "These masses can depend strongly on the U, and with the same U two codes differed by a quarter in one of our tests. Real carriers in such a crystal may hop as small polarons, which are left out.", "The remaining notes are on the crystal's structure and ground state.", "r²SCAN+U can choose the wrong magnetic order, or give one to a crystal that really has none.", "A U can give moments to a compound with one d electron that really has none, as it does the metal SrVO₃, and VO₂, whose ions really pair.", "With a U, an order of the d orbitals can distort a crystal far more than it really does."], "caution": "Some of these results are doubtful; see the notes after them.", "structure": {"cell": {"a": 7.755, "c": 7.68}, "sites": [["Sr", "8f", 0.25, 0.25, 0.25], ["Mg", "2a", 0, 0, 0], ["V", "2b", 0, 0, 0.5], ["V", "4c", 0, 0.5, 0], ["O", "4d", 0, 0.5, 0.25], ["O", "4e", 0, 0, 0.2652], ["O", "8i", 0.2643, 0, 0], ["O", "8j", 0.2424, 0.5, 0]], "relaxed_in": "r²SCAN+U (U = 1 eV on V)", "starting_structure": "a calculated one from the Alexandria database"}, "values": {"electron_mass_mₑ": 1.2, "electron_masses_by_direction_mₑ": {"in the ab plane": 1.8, "along c": 0.77}, "electron_density_of_states_mass_mₑ": 2.7, "effective_density_of_conduction_states_at_300_K_per_cm3": 1.1e+20, "distance_to_the_next_conduction_band_of_its_spin_eV": 0.0, "hole_mass_mₑ": 11, "hole_masses_by_direction_mₑ": {"in the ab plane": 7.7, "along c": "over 50"}, "hole_density_of_states_mass_mₑ": 13, "effective_density_of_valence_states_at_300_K_per_cm3": 1.2e+21, "distance_to_the_next_valence_band_of_its_spin_eV": 0.83}, "ground_state": {"method": "r²SCAN+U", "program": "dft", "energy_above_hull_meV_per_atom": 80, "magnetic_order": "antiferromagnetic", "kind_of_order_is_decided_in_this_method": false}, "notes_on_the_results": {"notes": ["Two bands of one spin meet at the conduction bottom, to within 5 meV.", "Holes: 7.71 mₑ in the ab plane and 240 along c, with a harmonic mean of 11.4. Their density-of-states mass, with all bands and valleys, is 13.3 mₑ. At the edge's own wavevector, the next band of its spin lies 1.03 eV lower. Among the states within 0.1 eV of the edge, that vertical distance falls to about 0.83 eV.", "The gap of these bands, 0.64 eV, is well under HSE06's, 1.87, but HSE06 can overstate the gaps of such compounds, so either may be the nearer.", "The remaining notes are on the crystal's structure and ground state.", "The crystal's relaxation began in space group Im-3m with 20 atoms in the primitive cell, and didn't keep that symmetry.", "The magnetic order is undecided, since the lowest states are too close to rank with confidence.", "The gap depends on the order: in r²SCAN+U and on the same k-points, another state, with a net moment of 1.0 μB per formula unit, has a gap that is 0.09 eV narrower."], "on_the_method": {"known_error": "We have no test on magnets or on bands as narrow as its holes', whose masses depend strongly on the functional and the U, and whose real carriers often hop as small polarons."}}, "run_times": {"this_property": ["r²SCAN+U single point with band energies, 7 runs (40 atoms, 108 k-points, spin-polarised): from 63 s (bands at 34 k-points) to 11 min (bands at 320 k-points) on 16 vCPUs, summing to 28 min.", "BoltzTraP2, band interpolation and Boltzmann transport (40 atoms, 12 bands, 548 irreducible k-points): 14 s on 4 vCPUs (AMD EPYC).", "Together these used 7.4 vCPU-hours."]}}